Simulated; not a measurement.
{"formula": "PtSi64", "space_group": "R-3m", "property": "band gap", "method": {"name": "HSE06, without phonons or spin–orbit coupling, but for the values that name the coupling", "program": "dft", "known_error": "In our tests on nine compounds of Pd, Pt or Ir without moments, none an oxide, fluoride or chloride, HSE06 missed the measured gap by 0.3 eV on average, either way."}, "notes": ["Whether the gap is direct is left open, since the calculated cell is nearly 32 copies of a smaller one, whose bands it folds together.", "The change that spin–orbit coupling makes to the gap is from HSE06 made self-consistent with it."], "values": {"band_gap_eV": 0.84, "gap_type": null, "least_direct_gap_eV": null, "band_gap_with_spin_orbit_eV": 0.82}, "structure": {"cell": {"a": 15.456, "c": 18.919}, "sites": [["Pt", "3a", 0, 0, 0], ["Si", "6c", 0, 0, 0.1847], ["Si", "6c", 0, 0, 0.3102], ["Si", "18h", 0.0829, 0.9171, 0.3534], ["Si", "18h", 0.0829, 0.9171, 0.4784], ["Si", "18h", 0.0846, 0.9154, 0.8534], ["Si", "18h", 0.0884, 0.9116, 0.9777], ["Si", "18h", 0.1648, 0.8352, 0.6425], ["Si", "18h", 0.1666, 0.8334, 0.5182], ["Si", "36i", 0.0002, 0.2499, 0.3133], ["Si", "36i", 0.0005, 0.2507, 0.8113]], "relaxed_in": "r²SCAN", "starting_structure": "a calculated one from the Open Quantum Materials Database"}, "ground_state": {"method": "r²SCAN", "program": "dft", "energy_above_hull_meV_per_atom": 38, "band_gap_eV": 0.52, "band_gap_with_spin_orbit_eV": 0.5, "magnetic_order": "none"}, "run_times": {"this_property": ["HSE06 single point with band energies, 2 runs (65 atoms, 4 k-points): 22 s (bands at 3 k-points) and 45 s (bands at 1 k-point) on 32 vCPUs.", "HSE06+SOC single point with band energies (65 atoms, 4 k-points, bands at 1 k-point): 3.0 min on 32 vCPUs (Intel Xeon).", "Together these used 2.2 vCPU-hours."]}}